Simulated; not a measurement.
{"fragment": "SiH(CH3)3", "formula": "SiC3H10", "covered_by": "Cl*, 8 in the cell, or 7.8 a nm²", "face": "Ir(111)", "about": "Part of a network of reactions for the thermal atomic layer deposition of Ir on itself. The slab was cut from the crystal at rev-vdW-DF2's lattice (a = 3.859 Å), and is 11.1 Å thick, with its lowest 67% of atoms held. In rev-vdW-DF2's tests of this slab with Cl, CO and an adatom, a finer k-mesh than the energies' moved an energy of adsorption by up to 0.02 eV (1.0%), a wider cell (where the site was the same) by 0.05 eV (2.3%), and more held layers by 0.06 eV (2.9%), where the percentages are of those energies' mean size.", "method": "Plane-wave PAW DFT in our DFT code. rev-vdW-DF2 made the structures and vibrations, from starts that learned potentials proposed, and r²SCAN+rVV10, optB88-vdW and RPBE are single points on those structures. optB88-vdW is close kin to rev-vdW-DF2, so their agreement shows little. RPBE has no dispersion, so it binds large fragments too weakly, to the slab and to each other. A star marks what is adsorbed. Energies are electronic, with no zero-point energy unless they say so. PET-MAD ran with D3 dispersion. The slab is Ir96, with its lowest 64 atoms held, in a cell of 1.03 nm² by 32.5 Å, with a dipole correction. Its k-mesh is 2×2 shifted for structures and 3×3 shifted for energies, which are extrapolated from a Gaussian smearing of 0.2 eV. Each energy had a search for lower electronic states. rev-vdW-DF2's also tested for a magnet, and the other methods have spin only where it found one. In a bond or a structure the slab's atoms are marked (s) and the layer's (l), and z is from the slab's highest atom under the layer alone. Atoms count as bonded within 1.22 times the sum of their covalent radii plus 0.1 Å, and hollows of different stacking aren't told apart. Wavenumbers are with the slab held still, so by the reduced mass the stretch of a bond to one of its atoms is too low, by up to about half where that atom is much the lighter. The layer is held still too, so the stretch of a heavy atom's bond to one of its light atoms can be several times too low. The layer's copies are spectators, and whatever the equation names is added to them. Every structure has that same count, which stay whole on the slab but are arranged anew, and its energy is taken against the layer alone, as its own search arranged it, which needn't be the lowest way. What is added can squeeze the spectators into the rest of a small cell, which can cost more than on a wide face at this coverage. Only a metal atom that is added, bare or in a complex, may bond to spectators, and not if one of its ligands is their like. Any other bond to one counts as another species, and so as another step. Whether such a layer would form, or last at a process's temperature, isn't tested here.", "the_layer_alone_in_rev-vdW-DF2": {"copies_by_their_bonds": {"Cl to 1 Ir": 4, "Cl to 3 Ir": 4}}, "known_errors": ["Against 9 binding energies of H, O and small molecules on Ru, Rh and Ir, derived from measurements, the mean absolute error was 0.33 eV (29% of the mean size) in rev-vdW-DF2, 0.49 (43%) in r²SCAN+rVV10, 0.33 (29%) in optB88-vdW and 0.29 (25%) in RPBE. In rev-vdW-DF2, all of them were too strong. RPBE's error is mostly that of NH₃ and two alkanes, which it binds too weakly or not at all. In rev-vdW-DF2, 7 differences between them of over 0.2 eV (0.61 on average) were 25% off, and 100% had the right sign. So rev-vdW-DF2 missed our pass mark (0.2 eV and 25%, with differences under 50% off and 85% right in sign). Trends between faces are barely tested. No measured case had a halogen, a precursor or a large ligand, or was on Mo or a compound.", "That check is of clean faces. Among spectators only two values were checked, water's binding among O on Ru and CO's barrier to burning among O on Rh (with 0.44 of a layer, against the measured 0.5), and the mean absolute error was 0.18 eV (20% of the mean size) in rev-vdW-DF2, 0.33 (37%) in r²SCAN+rVV10, 0.18 (21%) in optB88-vdW and 0.27 (30%) in RPBE. These are too few for a pass.", "A lower arrangement may exist. A fragment that is no step's reactant has seldom had such a start.", "Of 161 random states and tops on covered faces, a search twice as long from another seed found one lower by over 0.1 eV for 29 (18%), by 1.12 eV at most, and only a higher one for 25. It found one for 1 of the 2 that had none.", "In 14 random cases with no spin in the narrower cells, VASP's r²SCAN+rVV10 gave the saddles' heights over their two ends within 0.008 eV of this program's on average (1.0% of their mean size), and 0.04 eV at worst."], "search": "The learned potential PET-MAD relaxed 56 starts, and then 32 changes to the lowest. The starts brought the free molecule down onto the layer or into a hole in it, or took its poses from the clean face, so a lower form may lie behind a barrier. Another learned potential relaxed the lowest again. DFT relaxed 5 of the proposed structures.", "reaction": "SiH(CH3)3(g) → SiH(CH3)3*", "its_energy_eV": {"covered": {"rev-vdW-DF2": -0.31, "r²SCAN+rVV10": -0.36, "optB88-vdW": -0.43, "RPBE": 0.18, "range": "0.61 eV, 191% of their mean size (0.12 eV without RPBE)", "signs": "differ, but only by RPBE's"}, "clean": {"rev-vdW-DF2": -0.43, "r²SCAN+rVV10": -0.56, "optB88-vdW": -0.55, "RPBE": 0.34}}, "rise_from_the_clean_face_eV": {"rev-vdW-DF2": 0.13, "r²SCAN+rVV10": 0.2, "optB88-vdW": 0.11, "RPBE": -0.16, "range": "0.36 eV, 240% of their mean size (0.09 eV without RPBE)", "signs": "differ, but only by RPBE's"}, "in_rev-vdW-DF2": {"bonded": "it lies clear of the slab", "bonded_on_the_clean_face": "no bond to the slab", "bonds_to_the_slab_Å": "none, and the nearest contact is 3.97 Å", "own_bonds_Å": {"C1–Si5": 1.88, "Si5–H6": 1.5, "Si5–C7": 1.88, "Si5–C11": 1.88}, "bader_charge_e": 0.01, "bader_charges_e": {"C1": -0.7, "Si5": 2.75, "C7": -0.7, "C11": -0.7}, "work_function_eV": {"the_layer_alone": 6.01, "with_it": 6.13}, "wavenumbers_cm-1": "25 32 41 46 59 75 143 162 189 201 204 240 600 603 606 661 691 694 824 826 846 882 887 1227 1236 1244 1401 1403 1404 1413 1413 1420 2116 2933 2938 2938 3005 3007 3008 3009 3012 3016", "to_the_nearest_spectators_Å": ["H12–Cl(l) 2.88", "H8–Cl(l) 3.07", "H8–Cl(l) 3.11"], "structure_Å": "C1 0.00 0.00 5.25; H2 0.35 0.24 4.23; H3 0.89 -0.16 5.88; H4 -0.55 -0.95 5.20; Si5 -1.09 1.38 5.93; H6 -1.54 0.99 7.30; C7 -2.60 1.61 4.83; H8 -2.29 1.88 3.81; H9 -3.25 2.41 5.21; H10 -3.20 0.69 4.77; C11 -0.12 2.99 6.04; H12 0.21 3.32 5.05; H13 0.76 2.88 6.68; H14 -0.75 3.79 6.47; Cl(l) 0.36 2.45 2.31; Cl(l) -2.37 -0.46 1.83; Cl(l) -2.38 4.29 1.84"}, "doubts": ["Some of these results are doubtful; see the notes after them."], "notes_on_the_results": {"doubts": ["On PET-MAD 38 of 112 starts of SiH(CH3)3* on the clean face broke up, so it may split as it lands. Its state is only the lowest that stayed whole."]}, "run_times": ["a search for a fragment's layers with the learned potential PET-MAD (112 atoms): 2,053 s on 16 vCPUs (AMD EPYC).", "anneals by molecular dynamics, and relaxations with a learned potential, and not DFT (104 atoms): 101 s on one shared H100.", "relaxations with a learned potential, and not DFT, 2 runs (104 to 118 atoms): 1 to 2 s each on one shared H100.", "rev-vdW-DF2 relaxation of a slab in our DFT code, 9 runs (104 to 118 atoms): 65 to 900 s each on 16 vCPUs (AMD EPYC, Intel Xeon).", "rev-vdW-DF2 single point on a slab in our DFT code, with a search for lower electronic states, 4 runs (104 to 118 atoms): 50 to 1,028 s each on 16 vCPUs (AMD EPYC, Intel Xeon).", "a search for a fragment's poses with the learned potential PET-MAD (110 atoms): 873 s on 16 vCPUs (AMD EPYC).", "a search for a fragment's poses among spectators with the learned potential PET-MAD (118 atoms): 367 s on 16 vCPUs (AMD EPYC).", "r²SCAN+rVV10 single point on a slab in our DFT code, with a search for lower electronic states, 2 runs (104 to 118 atoms): 334 to 552 s each on 16 vCPUs (AMD EPYC, Intel Xeon).", "optB88-vdW single point on a slab in our DFT code, with a search for lower electronic states, 2 runs (104 to 118 atoms): 139 to 317 s each on 16 vCPUs (Intel Xeon).", "RPBE single point on a slab in our DFT code, with a search for lower electronic states, 2 runs (104 to 118 atoms): 179 to 197 s each on 16 vCPUs (Intel Xeon).", "rev-vdW-DF2 force constants of an adsorbate by finite differences in our DFT code, 3 runs (118 atoms): 711 to 1,994 s each on 16 vCPUs (AMD EPYC, Intel Xeon)."]}